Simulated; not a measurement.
{"formula": "AgZn6Al3", "space_group": "P-3m1", "property": "Bader charges", "method": {"name": "r²SCAN, with Bader's analysis of the density", "program": "our DFT code", "known_error": "In our tests on over 100 crystals, our DFT code's and VASP's mean charges of an element differed by 0.01 e in the median, and by about 0.3 e at most, in perchlorates, where our DFT code's match a calculation with all the electrons."}, "notes": ["Sites are numbered by element in the order of the structure's list, and are given only where an element's atoms differ by 0.05 e or more.", "A Bader charge is not an oxidation state: in a salt it's usually smaller, and in an alloy it also counts how the atoms share the space.", "Our own script averages the atoms' charges, and gives any maximum of the density on a bond between two like atoms of a non-metal or metalloid to those atoms.", "Electrons between the atoms, as in an electride, count as an atom's unless the density has a maximum there."], "structure": {"cell": {"a": 2.848, "c": 21.595}, "sites": [["Ag", "1a", 0, 0, 0], ["Zn", "2d", "1/3", "2/3", 0.1016], ["Zn", "2d", "1/3", "2/3", 0.3993], ["Zn", "2d", "1/3", "2/3", 0.6977], ["Al", "1b", 0, 0, 0.5], ["Al", "2c", 0, 0, 0.2015]], "relaxed_in": "r²SCAN", "starting_structure": "a calculated one from the Alexandria database"}, "values": {"mean_charges_e": {"Ag": -0.18, "Zn": -0.24, "Al": 0.54}, "charges_of_unlike_sites_e": {"Zn1": -0.19, "Zn2": -0.27, "Zn3": -0.26}, "mean_basin_volumes_Å3": {"Ag": 16.9, "Zn": 15.8, "Al": 13.4}}, "ground_state": {"method": "r²SCAN", "program": "our DFT code", "energy_above_hull_meV_per_atom": 30, "magnetic_order": "none"}, "run_times": {"this_property": ["Our DFT code, r²SCAN single point with Bader charges (10 atoms, 867 k-points): 26 s on 4 vCPUs (AMD EPYC)."]}}